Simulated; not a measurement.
{"film": "amorphous InGaZnO₄ (cooled at 3 K/ps)", "defect": "one Cl in place of an O", "series": "Cl atoms in place of O in amorphous InGaZnO₄ (cooled at 3 K/ps), from site to site", "method": "Plane-wave PAW DFT in our DFT code, at the one k-point (¼, ¼, ¼) and at the film's own fixed lattice. r²SCAN found the structures, with the middle of a smooth cutoff at 330 eV in the searches and then at 540 eV. HSE06, DD-PBE0 and HISS are single points at those structures, at 510 eV. DD-PBE0 has 1/ε∞ = 0.275 of exact exchange, by the film's calculated ε∞, and HISS is a double range-separated hybrid. An even number of electrons was relaxed without spin, and then tested for a lower magnetic state in r²SCAN, but not in the hybrids. \"HSE06, relaxed\" is no single point, but has each structure converged again in HSE06. At each charge DFT relaxed starting structures about the site. Where a first round of those gave a form of the wanted sort, with an even number of electrons, a learned potential proposed more. The lowest form of that sort was taken, which needn't be the lowest in the cell. Where hops were searched, it then settled, step by step, into any lower minimum that it reaches with its charge kept, either over less than 0.2 eV or, if that minimum is no hop away, by a way no higher than its lowest hop. The film wasn't annealed about it. At +1 it's the ion Cl⁻ at the chosen O's site, or within 2.5 Å of it. At −1, r²SCAN searched for a form that traps two further electrons on metals, of which one lies within 4.2 Å of that site or of the ion. Where there is none, or the level (+1/−1) lies over the conduction edge, it's a shallow donor as far as this search shows, and any such trap is at most metastable. Its starts had the ion at or beside its site, so that form and level are for an ion that has had no time to diffuse away. Parting into a neutral vacancy and a distant ion is often lower, and is estimated apart, where both were calculated. That adds the vacancy's formation energy to that of the added ion that is its cell's lowest in r²SCAN, with no interaction or barrier. Charge 0 wasn't searched, since all three traps of one electron that we tested gave it to the band in a larger cell. A formation energy has the Fermi level at the same method's conduction edge, counts Cl from ½Cl₂ and O from ½O₂ at rest, and has Kumagai and Oba's correction for a charge's images. A level (q/q′) is the Fermi level at which those charges' lowest forms tie. Unless they say otherwise, levels are counted from the same method's conduction edge in the perfect cell, with its atoms at rest, so a positive one is in the band. The valence edge is that cell's highest filled level, and a level under it means that the holes would rather be in the band. Two charges' forms may lie at different places, and what is calculated from both then includes the energy of that move. The edges are from a 2×2×2 mesh through Γ. Electrons that spread over more than a quarter of the atoms are the band's, and give no value. Atoms' charges and spins, lengths and harmonic wavenumbers are r²SCAN's, the last with all but the defect's own atoms held. A free energy adds the ideal gases, those atoms' modes and an O₂'s spin states, less the chosen O's three modes for each O of the film that those atoms include or replace, and no other change in the film's vibrations or edges. To see whether the glass itself had relaxed, each of r²SCAN's forms was undone and relaxed, which can miss a gain. A form one hop away wasn't, and may include one. It's the end of a hop that was recorded, and others may end lower. In, Ga and Zn count as bonded to O, F or N within 2.65, 2.35 and 2.5 Å, and to Cl within 0.35 more. Two anions are bonded within 2.1 Å, or 2.3 with Cl. A metal's count of O leaves out an added O₂. Its bond to O is broken or made if it passes that length by 0.15 Å on both sides. Coordinates are in Å from the middle of the defect's anions, or from the O that has most of a lone hole, as are a form's distances to the chosen site and to other forms. The film's change leaves out any atom that is added or taken out, with its bonds.", "film's_making": "The film is modelled by 8 cubic, periodic and stoichiometric cells of 168 atoms, with no surface and no hydrogen of their own. A learned potential cooled each from a melt, at 3 K/ps from 1,900 to 700 K, at no pressure. r²SCAN relaxed the cells to zero pressure, though a cube keeps a shear stress of about 1 GPa, and aged them: it put a vacancy (neutral, and +2) or a proton at each O, or a hydride beside each metal atom, relaxed, undid that and relaxed again, and kept any form that was over 0.04 eV lower with no O–O or metal–metal bond. A wider search can still find lower ones. A sputtered or ALD film isn't made so, and its structure may differ.", "known_errors": "At 30 sites of ten such defects in three compositions, r²SCAN's search was repeated with up to twice the starts and other random shakes. Of their 55 forms, 51 kept their energy within 0.05 eV. The other four differed by 0.3 to 0.5 eV (20 to 35% of r²SCAN's mean gap), two each way, so a search can miss a lower form. The two that fell were among the five traps beside F or Cl, so the level (+1/−1) may well be too high, there by 0.15 eV. In cells four times as large, relaxed again in r²SCAN at the lower cutoff and with no new search, 55 formation energies moved by 0.13 eV, and 39 levels by 0.12 (root mean squares; both about 9% of that gap). Those of charged added O, of two holes and of two trapped electrons moved by up to 0.5. At the same structures, 16 r²SCAN levels differed in VASP by 0.04 eV, and 47 formation energies by 0.08 (root mean squares; 3 and 6% of that gap). At 15 sites this defect's formation energy at +1 was higher there, by 0.13 eV (9%) on average, for a reason that we haven't traced. From each method's conduction edge, 27 two-electron levels of added O, and of N, F or Cl in an O's place, lay on average 0.60 eV higher in r²SCAN than in the RPA with G₀W₀'s edge, and 0.42 higher in HSE06 (20 and 14% of G₀W₀'s gap). DD-PBE0's and HISS's differed from the RPA's by 2 and 4% of it (root mean squares).", "lab_check": "No energy or level of this defect in an amorphous film was compared with a measurement, so those and their trends with composition are unchecked. In crystals, the enthalpies of making ZnCl₂, GaCl₃ and InCl₃ from their metals' oxides and Cl₂, with O₂ given off, were compared with measured ones, at 298 K and with r²SCAN's harmonic modes. HSE06's were 0.06 eV off for each Cl (a root mean square; 25% of these small enthalpies), within our bar of 0.2 eV, r²SCAN's 28%, DD-PBE0's 24% and HISS's 9%. HSE06's changes between metals were off by 12% of the measured changes, within our bar of 50%. None has dispersion, which would lower these open crystals, so errors may cancel there. HSE06's gap of amorphous InGaZnO₄ is 21% under measured ones, and DD-PBE0's and HISS's are 8 to 9% over.", "cell": {"atoms": "In24 Ga24 Zn24 O96", "side_Å": 12.85, "film's_density_g/cm³": 5.88}, "site": "cell 3, site 72 (InGaZn2), an O that was chosen at random, apart from its cell's others", "that_O_in_the_perfect_film": {"its_metals_(and_how_many_O_each_has)": "Ga at 1.88 Å (4 O), Zn at 2.02 Å (4 O), Zn at 2.10 Å (5 O), In at 2.29 Å (6 O)", "Bader_charge_e": -1.3, "electron's_potential_energy_over_the_mean_at_O_eV": -0.1, "atoms_within_3.5_Å_of_it_xyz": "O 0.00 0.00 0.00; Ga -0.05 1.74 0.72; Zn 1.02 0.22 -1.73; Zn -1.71 -1.06 -0.61; In 0.62 -1.18 1.86; O 0.46 1.29 2.51; O 2.45 -0.33 1.48; O -2.67 -0.65 0.96; O 2.35 -1.19 -1.30; O -1.65 2.48 0.30; O -0.79 -2.46 -1.56; O 1.41 2.78 0.29; O -0.12 -0.10 -3.27; O -3.00 0.30 -1.55; O -1.12 -1.58 2.90"}, "cell's_gap_eV": {"r²SCAN": 1.47, "HSE06": 2.58, "DD-PBE0": 3.52, "HISS": 3.5, "HSE06, relaxed": 2.67}, "calculated_static_permittivity_in_the_correction": 12.8, "charges": [{"charge": "+1", "starting_structures": "26", "it_is": "a chloride ion", "its_anions": [{"atom": "Cl", "its_metals_(and_how_many_O_each_has)": "Ga at 2.31 Å (3 O), Zn at 2.34 Å (3 O), In at 2.73 Å (4 O)", "Bader_charge_e": -0.62}], "from_the_chosen_site_Å": 0.31, "film's_change": {"furthest_move": "Zn by 1.64 Å", "move_over_0.5_Å": "1 Zn", "bonds_broken": "1 Zn–O", "bonds_made": "1 Zn–O"}, "atoms_within_3.5_Å_xyz": "Cl 0.00 0.00 0.00; Ga 0.17 2.06 1.05; Zn 1.46 0.34 -1.80; In 0.91 -1.30 2.23; O -2.54 -0.76 1.08; O -0.76 -2.62 -1.16; O -1.45 2.61 0.54; O 2.57 -0.30 1.64; O 2.60 -1.12 -1.16; O 0.70 1.40 2.72; O 0.15 -0.06 -3.15; Zn -2.07 -2.40 0.26; O 1.69 2.87 0.47; In -3.16 1.20 0.56", "its_own_atoms'_wavenumbers_cm⁻¹": [273, 237, 186], "formation_energy_eV": {"r²SCAN": 1.36, "HSE06": 1.69, "DD-PBE0": 2.06, "HISS": 2.07, "HSE06, relaxed": 1.7}, "of_which_the_images'_correction_in_r²SCAN_eV": 0.1, "to_add_for_a_free_energy_eV": {"against": "1 bar of Cl₂ and 0.2 bar of O₂", "100 °C": -0.03}}, {"charge": "−1", "starting_structures": "41, of which 30 shared their charge with a band, or had no bond to hold it", "it_is": "a chloride ion, with two electrons trapped near it", "its_anions": [{"atom": "Cl", "its_metals_(and_how_many_O_each_has)": "Zn at 2.30 Å (3 O), Ga at 2.31 Å (3 O)", "Bader_charge_e": -0.65}], "trapped_electrons": {"of_the_highest_filled_level": "In with 3 O has 21% (and gains 0.73 e), Ga with 3 O has 13% (and gains 0.46 e)", "closest_of_those_metals": "In–Ga at 2.74 Å, against 3.27 in the perfect film"}, "from_the_chosen_site_Å": 0.59, "film's_change": {"furthest_move": "O by 2.31 Å", "move_over_0.5_Å": "3 O, 1 Zn and 1 Ga", "bonds_broken": "1 In–O, 1 Ga–O and 1 Zn–O", "bonds_made": "1 Ga–O and 1 Zn–O"}, "atoms_within_3.5_Å_xyz": "Cl 0.00 0.00 0.00; Zn 1.48 0.09 -1.76; Ga 0.25 1.96 1.18; O -2.41 -1.01 1.22; O -1.47 2.38 0.86; In 1.35 -1.60 2.17; O -0.58 -2.89 -0.98; O 2.67 -1.24 -1.00; O 0.19 -0.33 -3.09; O 0.93 1.30 2.79; In -1.61 0.69 -2.75; Zn -1.90 -2.64 0.42; In -3.10 0.95 0.76; O -3.06 0.36 -1.31; Ga 3.29 -0.48 0.58; O 3.06 1.36 0.58", "its_own_atoms'_wavenumbers_cm⁻¹": [286, 232, 156], "trapped_electrons'_Kohn–Sham_level_from_the_conduction_edge_eV": {"r²SCAN": -0.93, "HSE06": -1.62, "DD-PBE0": -2.47, "HISS": -2.21, "HSE06, relaxed": -1.62}, "formation_energy_eV": {"r²SCAN": 3.63, "HSE06": 3.59, "DD-PBE0": 3.22, "HISS": 3.53, "HSE06, relaxed": 3.56}, "of_which_the_images'_correction_in_r²SCAN_eV": 0.09, "to_add_for_a_free_energy_eV": {"against": "1 bar of Cl₂ and 0.2 bar of O₂", "100 °C": -0.04}}], "between_the_charges'_forms_in_r²SCAN_Å": {"+1 and −1": 0.3}, "levels_from_the_conduction_edge_eV": {"(+1/−1)": {"r²SCAN": 1.13, "HSE06": 0.95, "DD-PBE0": 0.58, "HISS": 0.73, "HSE06, relaxed": 0.93}}, "stablest_of_these_charges_at_the_conduction_edge,_before_any_hop": {"r²SCAN": "+1", "HSE06": "+1", "DD-PBE0": "+1", "HISS": "+1", "HSE06, relaxed": "+1"}, "those_methods_agree_on_it": true, "formation_energy_of_this_site's_bare_vacancy,_before_any_settling_elsewhere,_by_charge_eV": {"+2": {"r²SCAN": 3.26, "HSE06": 3.46, "DD-PBE0": 4.29, "HISS": 4.5, "HSE06, relaxed": 3.5}, "0": {"r²SCAN": 3.96, "HSE06": 3.84, "DD-PBE0": 3.91, "HISS": 4.29, "HSE06, relaxed": 3.82}}, "energy_of_filling_it_from_½Cl₂,_with_electrons_at_the_conduction_edge_eV": {"from charge 0 to +1": {"r²SCAN": -2.6, "HSE06": -2.15, "DD-PBE0": -1.84, "HISS": -2.23, "HSE06, relaxed": -2.12}, "from charge +2 to +1": {"r²SCAN": -1.9, "HSE06": -1.77, "DD-PBE0": -2.23, "HISS": -2.43, "HSE06, relaxed": -1.79}}, "if_it_parts_into_that_vacancy_and_a_distant_ion": {"added_ions_compared_in_this_cell": 1, "formation_energy_of_the_lowest_at_−1_eV": {"r²SCAN": -1.02, "HSE06": -0.9, "DD-PBE0": -1.37, "HISS": -1.55, "HSE06, relaxed": -0.94}, "its_sum_with_the_neutral_vacancy's_eV": {"r²SCAN": 2.94, "HSE06": 2.94, "DD-PBE0": 2.54, "HISS": 2.74, "HSE06, relaxed": 2.88}, "that_sum_over_the_searched_form_at_−1_eV": {"r²SCAN": -0.69, "HSE06": -0.66, "DD-PBE0": -0.68, "HISS": -0.78, "HSE06, relaxed": -0.68}, "level_(+1/−1)_with_that_sum,_from_the_conduction_edge_eV": {"r²SCAN": 0.79, "HSE06": 0.63, "DD-PBE0": 0.24, "HISS": 0.34, "HSE06, relaxed": 0.59}}, "notes": ["At charge +1, the film doesn't go back once the defect is undone, but in r²SCAN stays 0.43 eV over where it began.", "At charge −1, the film doesn't go back once the defect is undone, but in r²SCAN stays 0.15 eV over where it began.", "In r²SCAN, HSE06, DD-PBE0, HISS and relaxed HSE06 it's a shallow donor here, unless the ion can leave its site behind, and this form at −1 is at most metastable."], "note_on_the_runs": "A run of rough relaxations has up to four, with the time of all and the steps of the longest.", "run_times": ["rough r²SCAN relaxations of a search, in our DFT code, 34 runs (168 atoms): 77 to 2,614 s each on 4 vCPUs (AMD EPYC, Intel Xeon).", "relaxations with a learned potential, and not DFT (168 atoms): 6 s on one shared H100.", "r²SCAN relaxation and single point, in our DFT code, 5 runs (168 atoms): 168 to 501 s each on 8 vCPUs (AMD EPYC, Intel Xeon).", "single points in HSE06, DD-PBE0, HISS, with the search for lower states, in our DFT code, 2 runs (168 atoms): 52 to 60 s each on one H100.", "HSE06 relaxation and single point, in our DFT code, 2 runs (168 atoms): 23 to 38 s each on one H100.", "r²SCAN force constants by finite differences, in our DFT code, 3 runs (168 atoms): 272 to 400 s each on 8 vCPUs (AMD EPYC, Intel Xeon).", "the molecule Cl₂ in each method, with its modes, in our DFT code (2 atoms): 314 s on 8 vCPUs (Intel Xeon).", "the molecule O₂ in each method, in our DFT code (2 atoms): 256 s on 8 vCPUs (AMD EPYC).", "rough r²SCAN relaxations of a search, in our DFT code (168 atoms): 49 s on 8 vCPUs (AMD EPYC).", "single points in HSE06, DD-PBE0, HISS, with the search for lower states, in our DFT code (168 atoms): 37 s on one H200.", "HSE06 relaxation and single point, in our DFT code (168 atoms): 23 s on one H200.", "single points in r²SCAN, HSE06, DD-PBE0, HISS, with the search for lower states, in our DFT code (168 atoms): 117 s on one H200.", "single points in HSE06, with the search for lower states, in our DFT code (168 atoms): 40 s on one H200."]}